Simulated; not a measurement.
{"formula": "La2ScAu4Al3", "space_group": "P-4m2", "property": "plasma frequency and Fermi velocity", "method": {"name": "r²SCAN", "program": "The DFT code and BoltzTraP2 26.3.1", "known_error": "In our tests on 28 metals, its plasma frequencies missed the measured ones by 13% in the median and were mostly too high, most of all in the magnets Fe and FeSn, at 1.7 and 2.6 times the measured."}, "notes": ["BoltzTraP2 interpolated the bands from 605 irreducible k-points. The sums over the Fermi surface are at 300 K, without spin–orbit coupling. The plasma frequency is Drude's, unscreened. All electrons are taken to have one mean free path λ, which isn't calculated. Correlations that make electrons heavier are left out."], "values": {"plasma_frequency_eV": 3.27, "rms_fermi_velocity_1e5_m_per_s": 3.87, "resistivity_times_mean_free_path_1e-16_ohm_m2": 19.6, "lowest_plasma_frequency_eV": 2.2, "highest_plasma_frequency_eV": 3.68, "resistivity_times_mean_free_path_along_best_axis_1e-16_ohm_m2": 15.6, "resistivity_times_mean_free_path_along_worst_axis_1e-16_ohm_m2": 41.0}, "structure": {"cell": {"a": 4.535, "c": 10.557}, "sites": [["La", "2g", 0, 0.5, 0.2632], ["Sc", "1a", 0, 0, 0], ["Au", "1c", 0.5, 0.5, 0.5], ["Au", "1d", 0, 0, 0.5], ["Au", "2g", 0, 0.5, 0.8601], ["Al", "1b", 0.5, 0.5, 0], ["Al", "2g", 0, 0.5, 0.6236]], "relaxed_in": "r²SCAN", "starting_structure": "a calculated one from the Alexandria database"}, "ground_state": {"method": "r²SCAN", "program": "dft", "energy_above_hull_meV_per_atom": 42, "magnetic_order": "none"}, "notes_on_the_results": {"notes": ["The plasma frequency is 3.68 eV in the ab plane and 2.20 along c, with a root mean square of 3.27. On their own k-mesh, these sums have 0.59 states per eV and atom at the Fermi level.", "The resistivity times λ is 15.6 × 10⁻¹⁶ Ω m² in the ab plane and 41.0 along c, with a harmonic mean of 19.6."]}, "run_times": {"this_property": ["r²SCAN single point with band energies (10 atoms, 196 k-points, bands at 42 k-points): 19 s on 4 vCPUs (AMD EPYC).", "r²SCAN single point with band energies, 6 runs (10 atoms, 196 k-points): from 16 s (bands at 105 k-points) to 44 s (bands at 320 k-points) on 16 vCPUs (AMD EPYC), summing to 2.8 min.", "BoltzTraP2, band interpolation and Boltzmann transport, 4 runs (10 atoms, 7 bands): from 3 s (42 irreducible k-points) to 6 s (605 irreducible k-points) on 4 vCPUs (AMD EPYC), summing to 17 s.", "Together these used 47 vCPU-minutes."]}}